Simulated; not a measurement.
{"material": "amorphous SiO₂/largely crystalline HfO₂ with an oxide layer of 75% Ta and 25% Sn", "family": "dipole layers between amorphous silica and largely crystalline hafnia", "design": {"dopant": "Ta", "codopant": "Sn", "share": 25}, "added_cations_1e14_per_cm2": {"Sn": 1.81, "Ta": 5.44}, "method": "Learned potentials made this structure. NEP89 quenched the two films, and PET-MAD relaxed them, and then, with every mass set to 25 u, melted the middle of the stack at 5000 K, held it at 3200 K for 4.5 ps, cooled it to 1400 K in 9 ps and then to 100 K, and relaxed it. r²SCAN at 500 eV (PAW, Γ point, dipole correction) then relaxed it for up to 12 steps, towards 0.12 eV/Å. Atoms tagged 0 stayed where the potentials put them, and those tagged 2 moved as one body. The undoped stacks' and crystalline oxides' values were calculated beforehand in the DFT code, with the same PAW files. A threshold shift is the vacuum step of a blank, which is the same stack with a layer of HfO₂, less this stack's.", "check_against_measurements": "This method missed its check: for six elements, differences between mean shifts were 0.32 V off, where 0.25 was allowed and predicting no change gives 0.44. That supports a large change's direction, and not its size. The other quantities are unchecked. No measured shift was compared for Sn.", "limits": "There is no silicon channel, gate metal or fixed charge, and the layer was put at the interface by hand. The potentials have no explicit long-range electrostatics. PET-MAD's energies favour large dipoles more than r²SCAN's do, so it probably exaggerates differences between layers. The slab's free faces can set its gap. The melt's height is fixed by an assumed volume for each oxide, which the added thickness mostly repeats.", "note": "This is one small glass. Its step scatters from glass to glass by 0.6 to 1.2 V, depending on the layer, so only the mean of many is a prediction. A state's shares are as the DFT code divides it among the atoms, and another division would give other shares.", "zero_of_the_shifts": "The blank only adds HfO₂ to HfO₂, which should shift nothing, yet its vacuum step lies 0.26 ± 0.05 V from that of the stack with no layer, for an unknown cause. So the zero of these shifts is unsure by about that much, and those from the blank were mostly more negative than the measured ones. This layer's mean shift is negative from the blank and positive from the stack with no layer, so the calculation doesn't show which way it moves a threshold.", "threshold_shift_of_all_cells_V": {"mean": -0.155, "standard_error": 0.073, "cells": 118, "mean_from_the_stack_with_no_layer": 0.145}, "r2SCAN": {"vacuum_step_hafnia_less_silica_eV": -1.461, "slab_gap_eV": 3.622, "highest_filled_state_shares": {"Si": 0.0, "O": 0.96, "Hf": 0.02, "Ta": 0.01, "Sn": 0.0}, "lowest_empty_state_shares": {"Si": 0.01, "O": 0.41, "Hf": 0.05, "Ta": 0.44, "Sn": 0.09}, "threshold_shift_V": -0.514, "largest_force_left_eV_per_angstrom": 1.865, "dopants": {"Sn": {"effective_coordination_number": 5.63, "oxygen_bond_angstrom": 2.06, "share_of_its_oxygens_on_Si": 0.25, "share_of_its_oxygens_on_Hf": 0.67}, "Ta": {"effective_coordination_number": 5.35, "oxygen_bond_angstrom": 1.965, "share_of_its_oxygens_on_Si": 0.24, "share_of_its_oxygens_on_Hf": 0.76}}, "Si_O_Si_bridges": 41, "oxygens_on_one_Si": 15, "O_O_bonds": 0}, "structure_from_the_learned_potentials": {"cell_angstrom": [10.5, 10.5, 30.0], "elements": "Si Si O O O Si O Si Si O O Si O O Si O O O O O O Si O O Si Si Si Si O O O Si O O O O Si O Si O O O O O Si O O O Si O O Si O Si O O Si O O O Si O Si O O O O O Si O Si O O O O Hf O Hf O Hf O O Hf O Hf Hf O O Hf O O O Hf O Hf O Hf O O O Hf O Hf O Hf Hf O Hf O O O O O O O O O O O O Hf O O O O Hf Hf O O Hf O O O Hf Hf Hf O Hf O O Hf O O O O O O O O O Ta O O O Sn O O O O Sn O O O Ta O Ta O Ta O Ta Ta", "tags": "011011000100011110110110101111011001110111111100100100111010000011000100212111112222122221121212211111221112212111212121221212121222212221112211111111111111111111111111111", "positions_angstrom": [[5.265, 9.789, 6.416], [7.565, 5.767, 9.462], [3.513, 6.098, 15.432], [4.364, 3.748, 6.821], [8.646, 5.201, 10.56], [1.82, 3.973, 12.608], [2.082, 4.79, 7.472], [4.171, 7.804, 8.43], [0.012, 1.104, 7.143], [2.825, 9.16, 12.126], [4.382, 6.175, 8.149], [0.307, 8.926, 6.152], [2.952, 1.602, 7.626], [10.048, 9.398, 16.902], [9.098, 6.73, 13.037], [7.686, 0.945, 12.682], [7.545, 3.55, 13.213], [5.263, 8.869, 7.794], [9.244, 2.767, 11.208], [0.25, 9.631, 12.122], [6.665, 4.502, 8.942], [2.727, 9.206, 10.514], [1.802, 2.916, 9.38], [0.81, 10.486, 6.255], [1.578, 9.55, 13.109], [8.231, 9.89, 6.388], [10.496, 8.442, 11.018], [6.37, 7.317, 11.742], [2.932, 5.131, 12.462], [1.983, 0.457, 13.75], [0.596, 0.721, 8.641], [7.842, 2.392, 12.025], [3.385, 2.195, 14.999], [3.448, 6.298, 5.78], [4.139, 8.991, 5.49], [6.35, 8.909, 11.882], [3.239, 1.472, 13.566], [6.759, 2.531, 10.849], [2.056, 1.378, 8.959], [1.356, 8.416, 10.136], [9.288, 8.444, 9.95], [5.876, 7.669, 17.403], [6.616, 6.865, 10.19], [7.569, 6.641, 12.597], [9.885, 4.14, 10.55], [2.629, 2.567, 12.471], [1.498, 8.148, 5.36], [10.365, 4.466, 8.948], [0.229, 0.35, 17.552], [6.758, 9.815, 5.73], [2.825, 8.132, 7.571], [5.864, 3.422, 9.886], [8.307, 6.558, 8.241], [2.994, 7.885, 5.963], [3.936, 8.282, 9.944], [2.747, 0.265, 9.954], [4.534, 4.99, 12.331], [8.932, 0.849, 6.78], [10.198, 7.129, 11.92], [9.318, 9.075, 5.462], [3.603, 5.219, 7.041], [0.397, 2.699, 7.033], [4.455, 2.186, 7.428], [5.073, 0.924, 6.591], [4.876, 4.209, 10.934], [0.672, 4.33, 11.535], [5.297, 2.321, 8.827], [10.45, 8.149, 7.57], [1.056, 3.74, 8.141], [5.072, 6.499, 12.268], [9.045, 8.014, 8.399], [8.076, 9.159, 7.821], [2.103, 5.704, 24.58], [5.541, 1.745, 20.107], [9.099, 5.704, 24.576], [10.433, 7.985, 15.586], [5.989, 5.257, 18.699], [4.086, 5.643, 20.514], [5.215, 0.683, 16.798], [5.442, 8.233, 19.418], [9.092, 2.895, 24.636], [2.098, 0.454, 24.586], [0.35, 1.746, 24.214], [0.354, 0.492, 22.63], [9.264, 2.975, 18.365], [9.105, 9.583, 23.116], [9.104, 0.455, 24.588], [0.349, 3.218, 22.828], [3.851, 6.994, 24.212], [4.008, 9.763, 18.925], [3.768, 7.146, 19.341], [5.6, 8.144, 24.639], [7.229, 5.621, 20.448], [5.596, 0.454, 24.572], [7.268, 0.683, 16.698], [7.358, 0.487, 22.63], [2.102, 4.332, 23.109], [9.029, 4.771, 21.042], [0.37, 4.16, 19.145], [2.066, 2.029, 20.699], [7.367, 0.661, 20.364], [5.682, 6.944, 20.953], [9.096, 4.329, 23.11], [7.337, 5.74, 22.63], [9.12, 8.604, 18.801], [3.752, 0.624, 20.475], [8.351, 4.871, 18.479], [5.594, 4.334, 23.113], [2.103, 2.896, 24.637], [10.302, 7.28, 19.677], [2.101, 8.146, 24.638], [7.499, 7.333, 19.306], [2.083, 9.98, 21.009], [7.426, 10.01, 18.651], [7.355, 8.464, 22.827], [9.068, 1.842, 20.21], [5.596, 5.702, 24.591], [9.013, 9.804, 20.898], [3.839, 0.485, 22.625], [0.638, 1.772, 18.594], [5.601, 9.575, 23.109], [5.593, 2.894, 24.637], [2.125, 4.856, 20.876], [3.852, 8.46, 22.819], [5.018, 4.269, 13.776], [3.846, 1.745, 24.206], [3.41, 4.062, 15.656], [3.848, 3.208, 22.811], [5.725, 4.383, 21.028], [7.35, 6.993, 24.214], [0.354, 8.464, 22.817], [0.355, 5.741, 22.625], [7.343, 3.214, 22.818], [0.382, 0.686, 20.568], [0.354, 6.998, 24.208], [2.102, 9.582, 23.111], [3.855, 5.737, 22.628], [0.247, 5.626, 20.524], [7.261, 2.298, 18.28], [5.62, 9.788, 20.912], [7.346, 1.748, 24.208], [9.106, 8.144, 24.64], [10.124, 3.352, 16.555], [9.094, 7.813, 14.24], [6.189, 5.982, 15.678], [3.331, 1.615, 18.567], [5.18, 3.727, 16.56], [8.732, 7.363, 17.096], [7.111, 2.348, 15.528], [1.671, 0.351, 16.778], [2.067, 3.19, 19.053], [9.587, 5.304, 13.624], [3.822, 3.987, 19.305], [2.293, 3.761, 17.232], [6.268, 10.158, 13.408], [1.358, 4.05, 14.23], [8.232, 4.88, 15.796], [5.219, 8.506, 14.341], [0.223, 9.968, 18.993], [5.501, 3.199, 18.564], [0.487, 6.122, 16.115], [7.264, 10.091, 15.132], [9.271, 1.118, 17.241], [4.739, 7.477, 15.745], [1.328, 8.537, 14.337], [10.296, 4.652, 15.282], [4.649, 0.807, 13.148], [3.531, 0.056, 17.252], [3.56, 8.816, 16.512], [6.718, 3.994, 14.865], [7.327, 6.13, 17.31]]}, "structure_after_r2SCAN": {"cell_angstrom": [10.5, 10.5, 30.0], "elements": "Si Si O O O Si O Si Si O O Si O O Si O O O O O O Si O O Si Si Si Si O O O Si O O O O Si O Si O O O O O Si O O O Si O O Si O Si O O Si O O O Si O Si O O O O O Si O Si O O O O Hf O Hf O Hf O O Hf O Hf Hf O O Hf O O O Hf O Hf O Hf O O O Hf O Hf O Hf Hf O Hf O O O O O O O O O O O O Hf O O O O Hf Hf O O Hf O O O Hf Hf Hf O Hf O O Hf O O O O O O O O O Ta O O O Sn O O O O Sn O O O Ta O Ta O Ta O Ta Ta", "tags": "011011000100011110110110101111011001110111111100100100111010000011000100212111112222122221121212211111221112212111212121221212121222212221112211111111111111111111111111111", "positions_angstrom": [[5.265, 9.789, 6.416], [7.534, 5.796, 9.436], [3.482, 6.526, 15.356], [4.364, 3.748, 6.821], [8.632, 5.292, 10.544], [1.839, 4.238, 12.526], [2.082, 4.79, 7.472], [4.171, 7.804, 8.43], [0.012, 1.104, 7.143], [2.824, 9.242, 12.111], [4.382, 6.175, 8.149], [0.307, 8.926, 6.152], [2.952, 1.602, 7.626], [9.976, 9.889, 16.656], [9.083, 6.923, 12.907], [7.751, 1.117, 12.724], [7.439, 3.79, 13.055], [5.263, 8.869, 7.794], [9.183, 2.859, 11.164], [0.258, 9.788, 11.997], [6.665, 4.502, 8.942], [2.762, 9.253, 10.496], [1.804, 2.918, 9.381], [0.81, 10.486, 6.255], [1.567, 9.765, 13.006], [8.231, 9.89, 6.388], [10.531, 8.556, 10.939], [6.375, 7.516, 11.582], [2.881, 5.43, 12.227], [1.938, 0.744, 13.502], [0.596, 0.721, 8.641], [7.798, 2.544, 12.001], [3.437, 2.195, 15.089], [3.448, 6.298, 5.78], [4.139, 8.991, 5.49], [6.427, 9.12, 11.654], [3.271, 1.664, 13.528], [6.662, 2.544, 10.869], [2.056, 1.378, 8.959], [1.39, 8.494, 10.075], [9.288, 8.508, 9.925], [5.855, 8.117, 17.128], [6.602, 6.959, 10.066], [7.553, 6.83, 12.462], [9.846, 4.21, 10.517], [2.77, 2.905, 12.561], [1.498, 8.148, 5.36], [10.365, 4.466, 8.948], [0.191, 0.803, 17.349], [6.758, 9.815, 5.73], [2.825, 8.132, 7.571], [5.828, 3.449, 9.866], [8.307, 6.558, 8.241], [2.994, 7.885, 5.963], [3.952, 8.305, 9.94], [2.783, 0.312, 9.961], [4.491, 5.22, 12.149], [8.932, 0.849, 6.78], [10.264, 7.251, 11.856], [9.318, 9.075, 5.462], [3.603, 5.219, 7.041], [0.397, 2.699, 7.033], [4.455, 2.186, 7.428], [5.073, 0.924, 6.591], [4.828, 4.321, 10.829], [0.633, 4.392, 11.497], [5.297, 2.321, 8.827], [10.45, 8.149, 7.57], [1.056, 3.74, 8.141], [5.058, 6.708, 12.066], [9.045, 8.014, 8.399], [8.076, 9.159, 7.821], [2.047, 6.192, 24.278], [5.471, 2.21, 19.901], [9.043, 6.192, 24.275], [10.305, 8.347, 15.472], [6.023, 5.579, 18.362], [4.052, 6.131, 20.192], [5.352, 1.664, 17.078], [5.368, 8.749, 19.095], [9.036, 3.382, 24.334], [2.042, 0.941, 24.284], [0.294, 2.233, 23.912], [0.298, 0.98, 22.329], [9.256, 3.434, 18.206], [9.049, 10.07, 22.815], [9.048, 0.943, 24.286], [0.293, 3.706, 22.526], [3.795, 7.481, 23.911], [3.979, 10.284, 18.512], [3.737, 7.613, 18.967], [5.544, 8.631, 24.338], [7.157, 6.047, 20.136], [5.54, 0.941, 24.271], [7.262, 1.104, 16.581], [7.302, 0.974, 22.328], [2.046, 4.819, 22.807], [8.979, 5.224, 20.739], [0.363, 4.661, 18.842], [2.054, 2.518, 20.444], [7.339, 1.204, 20.11], [5.621, 7.419, 20.614], [9.04, 4.817, 22.809], [7.281, 6.228, 22.328], [9.045, 9.098, 18.612], [3.751, 1.025, 20.14], [8.436, 5.377, 18.216], [5.538, 4.821, 22.811], [2.047, 3.383, 24.335], [10.259, 7.768, 19.427], [2.045, 8.634, 24.337], [7.438, 7.765, 19.02], [2.048, 10.438, 20.71], [7.352, 10.46, 18.435], [7.299, 8.952, 22.526], [9.1, 2.309, 20.044], [5.54, 6.189, 24.289], [8.91, 10.242, 20.607], [3.783, 0.972, 22.323], [0.633, 2.251, 18.374], [5.546, 10.063, 22.808], [5.537, 3.382, 24.335], [2.082, 5.291, 20.529], [3.796, 8.948, 22.518], [4.917, 4.566, 13.633], [3.79, 2.232, 23.904], [3.34, 4.508, 15.377], [3.792, 3.696, 22.51], [5.637, 4.89, 20.764], [7.294, 7.481, 23.913], [0.298, 8.952, 22.516], [0.299, 6.229, 22.324], [7.287, 3.702, 22.516], [0.4, 1.172, 20.299], [0.298, 7.485, 23.906], [2.046, 10.069, 22.809], [3.799, 6.225, 22.327], [0.178, 6.107, 20.23], [7.306, 2.785, 18.283], [5.522, 10.256, 20.623], [7.29, 2.235, 23.907], [9.05, 8.631, 24.338], [10.084, 3.676, 16.335], [9.053, 8.073, 14.044], [6.19, 6.41, 15.429], [3.33, 2.184, 18.31], [5.136, 4.164, 16.206], [8.703, 7.837, 16.893], [7.222, 2.807, 15.449], [1.669, 0.746, 16.647], [2.064, 3.71, 18.864], [9.548, 5.468, 13.454], [3.832, 4.498, 18.961], [2.277, 4.195, 16.944], [6.275, 10.338, 13.22], [1.43, 4.413, 14.141], [8.225, 5.308, 15.6], [5.286, 8.622, 13.938], [0.175, 10.424, 18.767], [5.353, 3.393, 18.145], [0.438, 6.502, 15.982], [6.945, 10.415, 15.106], [9.221, 1.568, 17.118], [4.777, 7.894, 15.496], [1.285, 8.878, 14.31], [10.279, 5.021, 15.158], [4.652, 1.002, 13.054], [3.579, 0.794, 16.778], [3.93, 9.654, 15.935], [6.688, 4.384, 14.714], [7.318, 6.558, 17.09]]}, "run_times": ["melt and quench of 2 cells with the learned potential PET-MAD, 64 runs (171 atoms): 2,475 to 5,397 s each on 4 vCPUs (AMD EPYC, Intel Xeon).", "r²SCAN relaxation, 128 runs (171 atoms): 139 to 2,448 s each on 16 vCPUs (AMD EPYC, Intel Xeon).", "HSE06 single point, 4 runs (171 atoms): 484 to 1,053 s each on 16 vCPUs (AMD EPYC, Intel Xeon)."]}